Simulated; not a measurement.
{"formula": "Na2CaPbO4", "space_group": "P2/m", "property": "relaxed structure and formation energy", "method": {"name": "r²SCAN", "program": "dft", "known_error": "On oxides and halides in our tests, it missed measured formation enthalpies by 0.07 eV per atom and volumes by 1% on average. Its competing phases and elements may have used any of our builds. Put on one zero, their energies agreed within 0.13 meV per atom in nine of ten, but about one magnetic run in fifty ended in another state."}, "notes": ["A learned potential took the relaxation's first steps, and DFT finished it. No distortion of lower symmetry was looked for, except any that an order of spins or orbitals brings, so the crystal may be unstable against one.", "The values with spin–orbit coupling rest on a further run, with no atom moved. All the others leave it out. In our tests on four compounds of Pb, formation energies lay 0.12 eV per atom below measured enthalpies on average without the coupling, and 0.03 below with it.", "The hull is built from a list of measured and predicted phases of these elements, in the same method. Most of those were relaxed by a learned potential and then loosely by DFT, which in a few left the potential's cell as it was.", "Without spin–orbit coupling, which lowers free atoms of Tl, Pb, Bi and Po, the cohesive energy is too high.", "A label such as Na1 counts that element's sites, in the structure's order.", "The formation energy is relative to bcc Na, fcc Ca, fcc Pb and O₂ molecules.", "Our list of phases has no other structure of this formula, so none was compared.", "The gap in r²SCAN is typically 20 to 30% too narrow, by our tests."], "structure": {"cell": {"a": 5.785, "b": 3.371, "c": 5.824, "beta": 109.18}, "sites": [["Na", "1a", 0, 0, 0], ["Na", "1e", 0.5, 0.5, 0], ["Ca", "1f", 0, 0.5, 0.5], ["Pb", "1g", 0.5, 0, 0.5], ["O", "2m", 0.2627, 0, 0.7151], ["O", "2n", 0.2694, 0.5, 0.2732]], "relaxed_in": "r²SCAN", "before_relaxation": {"source": "a calculated one from the Alexandria database", "space_group": "P2/m", "cell": {"a": 5.858, "b": 3.413, "c": 5.931, "beta": 109.15}, "sites": [["Na", "1a", 0, 0, 0], ["Na", "1e", 0.5, 0.5, 0], ["Ca", "1f", 0, 0.5, 0.5], ["Pb", "1g", 0.5, 0, 0.5], ["O", "2m", 0.2609, 0, 0.714], ["O", "2n", 0.2684, 0.5, 0.2737]]}}, "values": {"formation_energy_eV_per_atom": -1.902, "energy_above_hull_meV_per_atom": 23, "cohesive_energy_eV_per_atom": 4.2, "band_gap_eV": 1.6, "gap_is_direct": false, "least_direct_gap_eV": 1.65, "density_g_per_cm3": 5.53, "volume_Å3_per_atom": 13.41, "magnetic_order": "none", "formation_energy_with_spin_orbit_eV_per_atom": -1.872, "band_gap_with_spin_orbit_eV": 1.62, "least_direct_gap_with_spin_orbit_eV": 1.67, "dimensions_of_bonding": 3, "is_polar": false, "nearest_neighbours_Å": {"Pb–O": 2.14, "Ca–O": 2.34, "Na–O": 2.39}, "neighbours": {"Na1": "6 O (4 at 2.48 and 2 at 2.59 Å) [NaO₆ octahedron, angles 85 to 95°]", "Na2": "6 O (2 at 2.39 and 4 at 2.45 Å) [NaO₆ octahedron, angles 82 to 98°]", "Ca": "6 O (4 at 2.34 and 2 at 2.35 Å) [CaO₆ octahedron, angles 82 to 98°]", "Pb": "6 O (2 at 2.14 and 4 at 2.28 Å) [PbO₆ octahedron, angles 85 to 95°]", "O1": "1 Pb at 2.14 Å, 2 Ca at 2.34 Å and 3 Na (2 at 2.45 and 1 at 2.59 Å)", "O2": "2 Pb at 2.28 Å, 1 Ca at 2.35 Å and 3 Na (1 at 2.39 and 2 at 2.48 Å)"}, "shortest_distances_of_other_pairs_Å": {"Na–Na": 3.35, "Ca–Pb": 3.35, "Na–Ca": 3.36, "Na–Pb": 3.36, "Ca–Ca": 3.37, "Pb–Pb": 3.37}, "lowest_mixture_of_other_formulas": [{"formula": "Na2PbO3", "space_group": "C2/c", "share_of_atoms": 0.75, "formation_energy_eV_per_atom": -1.494, "structure_is_from": "the Materials Project"}, {"formula": "CaO", "space_group": "Fm-3m", "share_of_atoms": 0.25, "formation_energy_eV_per_atom": -3.219, "structure_is_from": "the Materials Project"}], "energy_above_that_mixture_meV_per_atom": 23}, "notes_on_the_results": {"notes": ["Through its 6 O, Na1 shares edges with 6 Na, 4 Ca and 2 Pb, and corners with 6 Pb. Through its 6 O, Na2 shares edges with 6 Na, 2 Ca and 4 Pb, and corners with 6 Ca. Through its 6 O, Ca shares edges with 6 Na, 2 Ca and 4 Pb, and corners with 6 Na. Through its 6 O, Pb shares edges with 6 Na, 4 Ca and 2 Pb, and corners with 6 Na.", "No moments survive from a start with parallel spins.", "The band gap is indirect, from the zone-boundary point k = (0.5, 0, −0.5) to Γ. The least direct gap lies at Γ. Here k is in the reciprocal axes of the conventional cell."]}, "run_times": {"relaxation_and_ground_state": ["The learned potential PET-MAD, first guess at the structure, which DFT may not use (8 atoms): 8 s on 4 vCPUs (AMD EPYC).", "r²SCAN single point, 3 runs (8 atoms): from 11 s (54 k-points) to 15 s (336 k-points) on 4 vCPUs (Intel Xeon), summing to 41 s.", "r²SCAN relaxation (8 atoms, 80 k-points, 5 steps): 16 s on 4 vCPUs (Intel Xeon).", "r²SCAN single point with band energies, 2 runs (8 atoms, 80 k-points): 9 s (bands at 16 k-points) and 20 s (bands at 134 k-points) on 4 vCPUs (Intel Xeon).", "r²SCAN+SOC single point with band energies (8 atoms, 54 k-points, bands at 14 k-points): 24 s on 4 vCPUs (Intel Xeon).", "Together these used 7.9 vCPU-minutes."]}}